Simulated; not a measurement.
{"formula": "GaAl7O12", "space_group": "R-3", "property": "Seebeck coefficient against doping and temperature", "of": {"carriers": "holes"}, "method": {"name": "Boltzmann equation at a constant relaxation time, on r²SCAN's bands with spin–orbit coupling", "program": "The DFT code and BoltzTraP2 26.3.1"}, "notes": ["BoltzTraP2 interpolated the bands from 88 k-points that symmetry leaves distinct, and misses further points near the edges by about 3 meV.", "Each mass is that of one parabolic band with as many holes and the same conductivity or Seebeck coefficient.", "The values without an axis are for grains of all orientations side by side.", "While one sign of carrier conducts, the coefficient depends on how the relaxation time changes with energy, and not on its length. The second set of values has scattering in proportion to the density of states, which in doped crystals missed measurements by more, nearly always falling short, and sometimes had the wrong sign.", "Doping only moves the Fermi level in the static crystal's bands, which is crude at 10²¹ per cm³. Phonon drag and polarons are left out, and whether the crystal can be so doped or so heated isn't calculated.", "The remaining notes are on the crystal's structure and ground state.", "The gap in r²SCAN is typically 20 to 30% too narrow, by our tests."], "caution": "Some of these results are doubtful; see the notes after them.", "structure": {"cell": {"a": 9.575, "c": 13.056}, "sites": [["Ga", "6c", 0, 0, 0.1435], ["Al", "6c", 0, 0, 0.3511], ["Al", "18f", 0.0017, 0.5011, 0.1475], ["Al", "18f", 0.0024, 0.5004, 0.3514], ["O", "18f", 0.0005, 0.347, 0.7513], ["O", "18f", 0.0025, 0.1565, 0.2523], ["O", "18f", 0.0138, 0.179, 0.5833], ["O", "18f", 0.0139, 0.8276, 0.0815]], "relaxed_in": "r²SCAN", "starting_structure": "an ordered model of a disordered alloy, made by putting other elements into a structure from the Materials Project or the Crystallography Open Database and relaxing it with the learned potential PET-OMat"}, "values": {"net_doping_per_cm3": [1e+18, 1e+19, 1e+20, 1e+21], "seebeck_coefficient_microvolt_per_K": {"300 K": [745, 547, 349, 155], "600 K": [807, 608, 410, 213], "900 K": [848, 649, 451, 254]}, "seebeck_coefficient_with_scattering_by_density_of_states_microvolt_per_K": {"300 K": [708, 510, 313, 127], "600 K": [781, 582, 384, 188], "900 K": [822, 624, 426, 228]}, "seebeck_coefficient_by_axis_microvolt_per_K": {"a": {"300 K": [738, 539, 341, 148], "600 K": [800, 601, 403, 206], "900 K": [843, 645, 446, 250]}, "c": {"300 K": [758, 560, 362, 167], "600 K": [817, 619, 421, 223], "900 K": [854, 656, 457, 260]}}, "conductivity_over_relaxation_time_1e18_per_ohm_m_s": {"300 K": [0.0059, 0.059, 0.58, 5.1], "600 K": [0.0037, 0.037, 0.37, 3.4], "900 K": [0.0027, 0.027, 0.27, 2.5]}, "conductivity_over_relaxation_time_by_axis_1e18_per_ohm_m_s": {"a": {"300 K": [0.0057, 0.057, 0.56, 4.7], "600 K": [0.0034, 0.034, 0.34, 3.0], "900 K": [0.0024, 0.024, 0.24, 2.2]}, "c": {"300 K": [0.0063, 0.063, 0.63, 5.7], "600 K": [0.0044, 0.044, 0.44, 4.1], "900 K": [0.0033, 0.033, 0.33, 3.1]}}, "fermi_level_below_the_valence_band_top_eV": {"300 K": [-0.17, -0.11, -0.05, 0.02], "600 K": [-0.4, -0.28, -0.16, -0.03], "900 K": [-0.64, -0.46, -0.28, -0.1]}, "conductivity_mass_in_electron_masses": {"300 K": [4.8, 4.8, 4.8, 5.6], "600 K": [7.5, 7.5, 7.6, 8.3], "900 K": [10, 10, 11, 11]}, "seebeck_mass_in_electron_masses": {"300 K": [7.0, 7.0, 7.0, 6.4], "600 K": [5.7, 5.7, 5.6, 5.4], "900 K": [5.2, 5.2, 5.2, 5.0]}, "highest_power_factor_over_relaxation_time_1e10_W_per_m_K2_s": {"300 K": 13, "600 K": 15, "900 K": 16}, "doping_at_that_power_factor_per_cm3": {"300 K": 7e+20, "600 K": 1e+21, "900 K": 1e+21}, "seebeck_coefficient_at_that_power_factor_microvolt_per_K": {"300 K": 186, "600 K": 213, "900 K": 254}, "gap_of_these_bands_eV": 6.36}, "ground_state": {"method": "r²SCAN", "program": "dft", "energy_above_hull_meV_per_atom": 8, "magnetic_order": "none"}, "notes_on_the_results": {"notes": ["The bands have a gap of 6.36 eV, against a gap of 6.36 eV without spin–orbit coupling.", "Within 0.3 eV of their top, the valence bands have maxima at a point near k = (0.25, 0.22, 0.03) (6 valleys), at Γ (one valley, 0.05 eV lower), at Γ (one valley, 0.08 eV lower), at Γ (one valley, shared by 2 bands, 0.18 eV lower) and further off at other points. Here k is in the reciprocal axes of the conventional cell. Valleys with a barrier of under 15 meV between them count as one.", "The highest power factor is sought among the dopings of 10¹⁷ to 10²¹ per cm³ that give the coefficient the carriers' own sign, and leave the Fermi level within 0.5 eV of the gap. At 600 and 900 K it is still rising at one of those limits."], "on_the_method": {"known_error": "In our only tests with gaps over 1 eV in r²SCAN, on three oxides and TiCoSb, whose gaps reach 2.2 eV, it fell short of all 14 measured coefficients, typically by a third."}}, "run_times": {"this_property": ["r²SCAN+SOC single point with band energies, 3 runs (40 atoms, 32 k-points): from 19 s (bands at 22 k-points) to 55 s (bands at 66 k-points) on 16 vCPUs (AMD EPYC), summing to 1.8 min.", "BoltzTraP2, band interpolation and Boltzmann transport (40 atoms, 22 bands, 88 irreducible k-points): 6 s on 4 vCPUs (AMD EPYC).", "BoltzTraP2, band interpolation and search for valleys (40 atoms, 22 bands, 88 irreducible k-points): 3 s on 4 vCPUs (AMD EPYC).", "Together these used 29 vCPU-minutes."]}}